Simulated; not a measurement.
{"series": "Ions by the loss of NHMe from Zn(NHMe)X, in the gas", "what_changes": "the ligand X", "about": "These values are gathered from the members' own records, and the series may have further members that aren't given here. A pair of members is compared in the methods that have both. The methods disagree on it if two put it in opposite orders, each by more than any stated margin, and it's otherwise too close to tell if one is within that margin. Signs are counted likewise. A percentage is null where the mean size is within the margin. Agreement between methods doesn't show that they're right.", "quantities": [{"quantity": "the threshold at 0 K of dissociative attachment, with the electron on what is lost, in eV", "methods_and_checks": ["A threshold is the least energy that an electron has to bring for the parts at rest, with no barrier or resonance calculated, and a negative one means that the step gives out energy. Single points in PySCF, in a triple-zeta basis with diffuse functions (quadruple zeta for CCSD(T)), on ωB97X-D3(BJ) structures, with a shared spin–orbit shift and, unless the value is vertical, zero-point energy. A member may never have been made. Each ion has the lowest form that any start reached. Other isomers weren't searched for, and may lie lower. Thresholds of attachment aren't checked against measurements."], "members": [{"member": "e⁻ + ZnMe(NHMe) → ZnMe + NHMe⁻ (X = Me)", "ωB97M-V": 2.86, "PBE0-D3(BJ)": 2.82, "r²SCAN-D4": 2.78, "B2GP-PLYP-D3(BJ)": 2.88, "CCSD(T)": 2.99}, {"member": "e⁻ + ZnEt(NHMe) → ZnEt + NHMe⁻ (X = Et)", "ωB97M-V": 2.79, "PBE0-D3(BJ)": 2.75, "r²SCAN-D4": 2.71, "B2GP-PLYP-D3(BJ)": 2.81, "CCSD(T)": 2.92}, {"member": "e⁻ + Zn(NHMe)2 → Zn(NHMe) + NHMe⁻ (X = NHMe, methylamido)", "ωB97M-V": 2.88, "PBE0-D3(BJ)": 2.83, "r²SCAN-D4": 2.76, "B2GP-PLYP-D3(BJ)": 2.89, "CCSD(T)": 3.03}], "agreement": {"margin": 0.05, "all methods": {"on_each_member's_sign": {"agree": 3, "disagree": 0}, "on_each_pair's_order": {"agree": 1, "disagree": 0, "too_close_to_tell": 2}}, "PBE0-D3(BJ) against ωB97M-V": {"on_each_member's_sign": {"agree": 3, "disagree": 0}, "on_each_pair's_order": {"agree": 2, "disagree": 0, "too_close_to_tell": 1}, "mean_difference": -0.0433, "mean_absolute_difference_as_percent_of_the_mean_size": 1.5, "mean_absolute_difference_in_changes_between_members_as_percent_of_their_mean_size": 11.1}, "r²SCAN-D4 against ωB97M-V": {"on_each_member's_sign": {"agree": 3, "disagree": 0}, "on_each_pair's_order": {"agree": 1, "disagree": 0, "too_close_to_tell": 2}, "mean_difference": -0.0933, "mean_absolute_difference_as_percent_of_the_mean_size": 3.3, "mean_absolute_difference_in_changes_between_members_as_percent_of_their_mean_size": 44.4}, "B2GP-PLYP-D3(BJ) against ωB97M-V": {"on_each_member's_sign": {"agree": 3, "disagree": 0}, "on_each_pair's_order": {"agree": 2, "disagree": 0, "too_close_to_tell": 1}, "mean_difference": 0.0167, "mean_absolute_difference_as_percent_of_the_mean_size": 0.6, "mean_absolute_difference_in_changes_between_members_as_percent_of_their_mean_size": 11.1}, "CCSD(T) against ωB97M-V": {"on_each_member's_sign": {"agree": 3, "disagree": 0}, "on_each_pair's_order": {"agree": 2, "disagree": 0, "too_close_to_tell": 1}, "mean_difference": 0.137, "mean_absolute_difference_as_percent_of_the_mean_size": 4.8, "mean_absolute_difference_in_changes_between_members_as_percent_of_their_mean_size": 22.2}}}, {"quantity": "the threshold at 0 K of dissociative ionisation, in eV", "methods_and_checks": ["A threshold is the least energy that an electron has to bring for the parts at rest, with no barrier or resonance calculated, and a negative one means that the step gives out energy. Single points in PySCF, in a triple-zeta basis with diffuse functions (quadruple zeta for CCSD(T)), on ωB97X-D3(BJ) structures, with a shared spin–orbit shift and, unless the value is vertical, zero-point energy. A member may never have been made. Each ion has the lowest form that any start reached. Other isomers weren't searched for, and may lie lower. The check that follows covers only the members that are marked as within it. On 16 measured thresholds of dissociative ionisation (of halomethanes, three hydrides and three carbonyls), ωB97M-V is off by a mean of 0.25 eV (2.1%), which passes the limit of 3% that was set beforehand, as do its trends."], "members": [{"member": "e⁻ + ZnMe(NHMe) → ZnMe⁺ + NHMe + 2 e⁻ (X = Me)", "ωB97M-V": 10.5, "PBE0-D3(BJ)": 10.39, "r²SCAN-D4": 10.48, "B2GP-PLYP-D3(BJ)": 10.48, "CCSD(T)": 10.66}, {"member": "e⁻ + ZnEt(NHMe) → ZnEt⁺ + NHMe + 2 e⁻ (X = Et)", "ωB97M-V": 10.16, "PBE0-D3(BJ)": 10.0, "r²SCAN-D4": 10.05, "B2GP-PLYP-D3(BJ)": 10.1, "CCSD(T)": 10.32}, {"member": "e⁻ + Zn(NHMe)2 → Zn(NHMe)⁺ + NHMe + 2 e⁻ (X = NHMe, methylamido)", "note": "In ωB97M-V the form found of Zn(NHMe)⁺ lies 1.17 eV above Zn and NHMe⁺ (rearranged), so it's at best metastable, and a loose complex of those would be lower. The triplet of Zn(NHMe)⁺ lies too close to its singlet to be sure of its spin. In the reference determinant of CCSD(T), Zn(NHMe)⁺ is a mixture of spins (⟨S²⟩ is 0.52, against 0.00 for a pure singlet), which makes CCSD(T) less sure.", "ωB97M-V": 10.99, "PBE0-D3(BJ)": 10.73, "r²SCAN-D4": 10.69, "B2GP-PLYP-D3(BJ)": 10.88, "CCSD(T)": 11.18}], "agreement": {"margin": 0.05, "all methods": {"on_each_member's_sign": {"agree": 3, "disagree": 0}, "on_each_pair's_order": {"agree": 3, "disagree": 0}}, "PBE0-D3(BJ) against ωB97M-V": {"on_each_member's_sign": {"agree": 3, "disagree": 0}, "on_each_pair's_order": {"agree": 3, "disagree": 0}, "mean_difference": -0.177, "mean_absolute_difference_as_percent_of_the_mean_size": 1.7, "mean_absolute_difference_in_changes_between_members_as_percent_of_their_mean_size": 18.1}, "r²SCAN-D4 against ωB97M-V": {"on_each_member's_sign": {"agree": 3, "disagree": 0}, "on_each_pair's_order": {"agree": 3, "disagree": 0}, "mean_difference": -0.143, "mean_absolute_difference_as_percent_of_the_mean_size": 1.4, "mean_absolute_difference_in_changes_between_members_as_percent_of_their_mean_size": 33.7}, "B2GP-PLYP-D3(BJ) against ωB97M-V": {"on_each_member's_sign": {"agree": 3, "disagree": 0}, "on_each_pair's_order": {"agree": 3, "disagree": 0}, "mean_difference": -0.0633, "mean_absolute_difference_as_percent_of_the_mean_size": 0.6, "mean_absolute_difference_in_changes_between_members_as_percent_of_their_mean_size": 10.8}, "CCSD(T) against ωB97M-V": {"on_each_member's_sign": {"agree": 3, "disagree": 0}, "on_each_pair's_order": {"agree": 3, "disagree": 0}, "mean_difference": 0.17, "mean_absolute_difference_as_percent_of_the_mean_size": 1.6, "mean_absolute_difference_in_changes_between_members_as_percent_of_their_mean_size": 3.6}}}, {"quantity": "the threshold at 0 K of dissociative attachment, with the electron on what remains, in eV", "methods_and_checks": ["A threshold is the least energy that an electron has to bring for the parts at rest, with no barrier or resonance calculated, and a negative one means that the step gives out energy. Single points in PySCF, in a triple-zeta basis with diffuse functions (quadruple zeta for CCSD(T)), on ωB97X-D3(BJ) structures, with a shared spin–orbit shift and, unless the value is vertical, zero-point energy. A member may never have been made. Each ion has the lowest form that any start reached. Other isomers weren't searched for, and may lie lower. Thresholds of attachment aren't checked against measurements."], "members": [{"member": "e⁻ + ZnMe(NHMe) → ZnMe⁻ + NHMe (X = Me)", "ωB97M-V": 2.44, "PBE0-D3(BJ)": 2.34, "r²SCAN-D4": 2.31, "B2GP-PLYP-D3(BJ)": 2.48, "CCSD(T)": 2.57}, {"member": "e⁻ + ZnEt(NHMe) → ZnEt⁻ + NHMe (X = Et)", "ωB97M-V": 2.4, "PBE0-D3(BJ)": 2.31, "r²SCAN-D4": 2.28, "B2GP-PLYP-D3(BJ)": 2.45, "CCSD(T)": 2.53}, {"member": "e⁻ + Zn(NHMe)2 → Zn(NHMe)⁻ + NHMe (X = NHMe, methylamido)", "ωB97M-V": 2.0, "PBE0-D3(BJ)": 1.92, "r²SCAN-D4": 1.84, "B2GP-PLYP-D3(BJ)": 2.05, "CCSD(T)": 2.17}], "agreement": {"margin": 0.05, "all methods": {"on_each_member's_sign": {"agree": 3, "disagree": 0}, "on_each_pair's_order": {"agree": 2, "disagree": 0, "too_close_to_tell": 1}}, "PBE0-D3(BJ) against ωB97M-V": {"on_each_member's_sign": {"agree": 3, "disagree": 0}, "on_each_pair's_order": {"agree": 2, "disagree": 0, "too_close_to_tell": 1}, "mean_difference": -0.09, "mean_absolute_difference_as_percent_of_the_mean_size": 3.9, "mean_absolute_difference_in_changes_between_members_as_percent_of_their_mean_size": 4.5}, "r²SCAN-D4 against ωB97M-V": {"on_each_member's_sign": {"agree": 3, "disagree": 0}, "on_each_pair's_order": {"agree": 2, "disagree": 0, "too_close_to_tell": 1}, "mean_difference": -0.137, "mean_absolute_difference_as_percent_of_the_mean_size": 6.0, "mean_absolute_difference_in_changes_between_members_as_percent_of_their_mean_size": 9.1}, "B2GP-PLYP-D3(BJ) against ωB97M-V": {"on_each_member's_sign": {"agree": 3, "disagree": 0}, "on_each_pair's_order": {"agree": 2, "disagree": 0, "too_close_to_tell": 1}, "mean_difference": 0.0467, "mean_absolute_difference_as_percent_of_the_mean_size": 2.0, "mean_absolute_difference_in_changes_between_members_as_percent_of_their_mean_size": 2.3}, "CCSD(T) against ωB97M-V": {"on_each_member's_sign": {"agree": 3, "disagree": 0}, "on_each_pair's_order": {"agree": 2, "disagree": 0, "too_close_to_tell": 1}, "mean_difference": 0.143, "mean_absolute_difference_as_percent_of_the_mean_size": 6.3, "mean_absolute_difference_in_changes_between_members_as_percent_of_their_mean_size": 9.1}}}]}